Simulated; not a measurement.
{"formula": "Nb5SiAs2", "space_group": "I4/mcm", "property": "relaxed structure and formation energy", "method": {"name": "r²SCAN", "program": "dft", "known_error": "On compounds other than oxides and halides in our tests, it missed measured formation enthalpies by 0.06 eV per atom and volumes by 1.6% on average. Its competing phases and elements may have used any of our builds. Put on one zero, their energies agreed within 0.13 meV per atom in nine of ten, but about one magnetic run in fifty ended in another state."}, "notes": ["A learned potential took the relaxation's first steps, and DFT finished it. No distortion of lower symmetry was looked for, except any that an order of spins or orbitals brings, so the crystal may be unstable against one.", "The hull is built from a list of measured and predicted phases of these elements, in the same method. Most of those were relaxed by a learned potential and then loosely by DFT, which in a few left the potential's cell as it was.", "In our tests the cohesive energies of 22 transition metals missed by 0.4 eV per atom on average, and a compound carries its elements' errors in proportion.", "The states at the Fermi level are averaged over about 0.1 eV.", "A label such as Nb1 counts that element's sites, in the structure's order.", "The formation energy is relative to bcc Nb, diamond Si and black As (not its usual form).", "Our list of phases has no other structure of this formula, so none was compared."], "values": {"formation_energy_eV_per_atom": -0.691, "energy_above_hull_meV_per_atom": 7, "cohesive_energy_eV_per_atom": 6.01, "band_gap_eV": 0.0, "states_at_fermi_level_per_eV_per_atom": 0.46, "unenhanced_sommerfeld_coefficient_mJ_per_K2_per_mol_of_atoms": 1.08, "density_g_per_cm3": 8.2, "volume_Å3_per_atom": 16.27, "magnetic_order": "none", "dimensions_of_bonding": 3, "is_polar": false, "nearest_neighbours_Å": {"Nb–Nb": 2.56, "Si–Si": 2.56, "Nb–Si": 2.65, "Nb–As": 2.66}, "neighbours": {"Nb1": "10 Nb (2 at 2.56 and 8 at 3.21 Å) and 4 As at 2.69 Å [NbAs₄ tetrahedron, angles 103 to 123°]", "Nb2": "2 Si at 2.65 Å, 4 As (1 at 2.66, 1 at 2.70 and 2 at 2.96 Å) and 9 Nb at 2.96 to 3.28 Å", "Si": "2 Si at 2.56 Å and 8 Nb at 2.65 Å", "As": "10 Nb at 2.66 to 2.96 Å"}, "lowest_mixture_of_other_formulas": [{"formula": "Nb2As", "space_group": "Pnnm", "share_of_atoms": 0.5, "formation_energy_eV_per_atom": -0.64, "structure_is_by_analogy": true}, {"formula": "Nb5Si3", "space_group": "I4/mcm", "share_of_atoms": 0.333, "formation_energy_eV_per_atom": -0.738, "structure_is_from": "the Materials Project"}, {"formula": "NbAs", "space_group": "I4_1md", "share_of_atoms": 0.167, "formation_energy_eV_per_atom": -0.792, "structure_is_from": "the Materials Project"}], "energy_above_that_mixture_meV_per_atom": 7}, "structure": {"cell": {"a": 10.082, "c": 5.122}, "sites": [["Nb", "4b", 0, 0.5, 0.25], ["Nb", "16k", 0.0753, 0.2174, 0], ["Si", "4a", 0, 0, 0.25], ["As", "8h", 0.1658, 0.6658, 0]], "relaxed_in": "r²SCAN", "before_relaxation": {"source": "a guess, made by putting other elements into another crystal's structure, and relaxing or resizing it with learned potentials", "space_group": "I4/mcm", "cell": {"a": 10.071, "c": 5.135}, "sites": [["Nb", "4b", 0, 0.5, 0.25], ["Nb", "16k", 0.0756, 0.2173, 0], ["Si", "4a", 0, 0, 0.25], ["As", "8h", 0.1652, 0.6652, 0]]}}, "notes_on_the_results": {"notes": ["Through its 4 As, Nb1 shares edges with 10 Nb, and corners with 16 Nb (Nb–As–Nb 118 to 137°). Through its 4 As, Nb2 shares a face with 1 Nb, edges with 8 Nb, and corners with 17 Nb (Nb–As–Nb 75 to 173°). That count leaves out Si.", "The relaxed crystal is itself among the listed phases, one built by analogy with a form of Nb₅Sn₂Si.", "No lower state came from starting with parallel spins."]}, "run_times": {"relaxation_and_ground_state": ["The learned potential PET-MAD, first guess at the structure, which DFT may not use (16 atoms): 11 s on 4 vCPUs (AMD EPYC).", "r²SCAN single point, 5 runs (16 atoms): from 18 s (45 k-points, spin-polarised) to 46 s (160 k-points, spin-polarised, light settings) on 4 vCPUs (Intel Xeon), summing to 2.8 min.", "r²SCAN relaxation (16 atoms, 160 k-points, 4 steps): 8 s on 16 vCPUs (AMD EPYC).", "r²SCAN single point with band energies (16 atoms, 160 k-points, bands at 129 k-points): 10 s on 16 vCPUs (AMD EPYC).", "Together these used 17 vCPU-minutes."]}}